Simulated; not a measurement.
{"material": "amorphous Ge₅Se₄₈Te₄₇", "nominal_atomic_percent": {"Ge": 5.0, "Se": 48.0, "Te": 47.0}, "how_its_cells_were_made": "A learned potential (a NEP) cooled 6 melts of about 100 atoms (starting temperature 1200 K) at 0.7 K/ps, under 0.3 GPa, and another, PET-MAD, annealed them. VASP, in r²SCAN+rVV10 without spin, then relaxed each glass's atoms and volume at 0 K. The melts were cooled under a load, which was chosen to bring six trial glasses near their measured densities. So fast a quench leaves more disorder than a real glass has, and the composition may really crystallise or unmix.", "cell": "Number 3 of 6. One cell's values scatter about the glass's.", "atoms_in_the_cell": {"Ge": 5, "Se": 48, "Te": 47}, "structure": {"method": "A learned potential's quench, last relaxed in r²SCAN+rVV10 by our DFT code.", "cubic_cell_side_angstrom": 14.941, "positions_angstrom": {"Ge": [[4.77, 3.84, 13.11], [3.91, 6.56, 11.69], [13.55, 11.09, 10.69], [7.31, 8.15, 2.13], [7.03, 11.58, 0.9]], "Se": [[5.45, 11.15, 14.07], [5.74, 9.35, 7.88], [1.82, 9.49, 5.01], [2.37, 13.45, 13.17], [6.84, 8.34, 4.46], [5.79, 11.96, 2.91], [10.62, 8.04, 9.68], [9.96, 11.01, 4.08], [2.17, 6.83, 10.07], [5.3, 7.96, 0.91], [14.1, 9.22, 14.65], [3.32, 6.35, 6.12], [8.14, 8.58, 12.83], [10.08, 13.3, 3.37], [0.12, 0.65, 5.38], [3.64, 1.88, 12.36], [0.61, 12.14, 9.9], [8.64, 9.93, 1.24], [7.01, 2.95, 8.28], [2.14, 14.65, 4.63], [4.91, 13.69, 11.02], [14.03, 1.89, 9.63], [1.43, 7.92, 6.68], [13.61, 8.68, 10.75], [12.24, 5.44, 3.62], [11.65, 11.66, 9.47], [14.64, 13.26, 7.99], [6.51, 3.33, 14.58], [14.69, 5.68, 4.06], [13.08, 5.17, 11.35], [4.22, 13.46, 2.03], [10.85, 3.19, 1.68], [7.52, 10.4, 9.23], [9.3, 4.83, 11.22], [3.27, 5.59, 13.8], [7.72, 0.41, 4.97], [5.59, 4.97, 11.14], [5.05, 1.7, 2.74], [9.41, 1.44, 1.04], [13.72, 12.31, 2.8], [13.14, 12.0, 12.89], [1.34, 3.15, 2.46], [1.95, 12.41, 5.34], [13.97, 4.57, 0.05], [8.26, 13.49, 0.18], [12.11, 7.24, 6.81], [5.25, 10.99, 6.38], [5.01, 8.66, 11.72]], "Te": [[12.21, 5.89, 13.62], [9.56, 0.43, 6.8], [12.81, 2.34, 0.22], [8.88, 6.22, 1.36], [11.01, 0.33, 12.23], [8.52, 12.13, 7.73], [10.68, 12.72, 0.56], [14.32, 1.54, 2.95], [3.92, 8.73, 2.99], [12.44, 14.04, 4.21], [9.18, 5.19, 4.93], [3.13, 1.96, 1.07], [3.28, 10.1, 10.51], [9.24, 7.97, 5.4], [14.78, 4.05, 5.97], [7.29, 14.08, 10.33], [4.85, 13.62, 13.66], [7.6, 1.87, 10.52], [10.58, 8.66, 12.24], [0.34, 8.1, 12.62], [11.5, 2.26, 6.07], [14.19, 5.63, 8.18], [4.45, 3.49, 8.55], [7.6, 6.22, 13.83], [4.03, 2.54, 5.94], [14.68, 0.91, 11.96], [1.35, 4.38, 9.7], [10.39, 4.4, 7.44], [8.9, 1.71, 13.47], [5.52, 0.12, 6.15], [8.65, 6.53, 9.44], [1.78, 10.78, 12.74], [1.25, 8.6, 1.1], [13.58, 9.19, 6.33], [3.36, 12.37, 7.49], [1.29, 2.74, 13.17], [11.35, 3.47, 10.38], [14.21, 8.96, 3.54], [6.4, 4.34, 5.41], [6.31, 3.94, 2.57], [12.01, 7.62, 2.35], [0.36, 13.14, 0.89], [12.74, 14.4, 9.25], [10.65, 12.47, 12.59], [2.34, 11.44, 1.71], [10.81, 11.09, 6.5], [2.93, 6.17, 3.67]]}}, "density": {"method": "The volume that VASP's r²SCAN+rVV10 gave after the learned potential's quench.", "known_error": "It was about 4% under the measured density in 32 chalcogenide glasses and films.", "g_per_cm3": 5.05}, "thermal_conductivity": {"method": "Calculated by the harmonic theory of Allen and Feldman, in r²SCAN+rVV10 without spin, by our plane-wave PAW DFT code. That relaxed the cell's atoms again at its volume, to 0.003 eV/Å, and found its force constants by perturbation theory, at 300 eV and Γ. They were interpolated to 4×4×4 wavevectors. The long-ranged forces of the Born charges are left out in this cell, where the filled and empty levels at that k-point, which may be a defect's, lie within 0.5 eV, and the levels there are smeared by 0.05 eV. A mode's diffusivity sums its couplings to the others by the heat flux, and we gave that sum's delta function a Gaussian's standard deviation of 0.3 meV, which is four spacings of the lower half of the modes. The modes have Bose–Einstein statistics, and the structure is frozen at every temperature. Anharmonicity, the long free paths of sound waves, any electrons' heat and a film's interfaces are left out.", "known_error": "It usually reads low, and it failed its check on changes. For about 35 chalcogenide glasses and films at room temperature, it gave a median of about 0.75 of the measured value, and 0.6 to 1.15 for eight in ten. Most bulk selenides read about 0.7, as did Ge₂Sb₂Te₅, the best-measured film, while one laboratory's films and two Te-rich glasses mostly read high. It followed the changes among bulk Ge–Ga–Se glasses, but among like tellurides it did worse than assuming none. Other temperatures are unchecked, and many such glasses soften or crystallise below 600 K.", "cautions": ["Some of these results are doubtful; see the notes after them."], "at_300_k_w_per_m_k": 0.142, "along_x_y_and_z_at_300_k_w_per_m_k": [0.158, 0.131, 0.138], "by_temperature_w_per_m_k": {"100 K": 0.135, "150 K": 0.139, "200 K": 0.141, "250 K": 0.142, "300 K": 0.142, "400 K": 0.143, "500 K": 0.143, "600 K": 0.143}, "notes_on_the_results": {"cautions": ["In this cell, some interpolated modes away from Γ are imaginary, and are left out."]}}, "run_times": ["r²SCAN+rVV10 relaxation, perturbation theory and Allen–Feldman sums in our DFT code (100 atoms): 3,446 s on 16 vCPUs (AMD EPYC)."]}